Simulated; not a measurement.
{"formula": "C20H12Br2N2", "space_group": "P-1", "property": "effective masses", "method": {"name": "r²SCAN+rVV10 without spin–orbit coupling or phonons, as the bare bands' conductivity masses, averaged over each edge's carriers at 300 K", "program": "The DFT code and BoltzTraP2 26.3.1"}, "notes": ["A carrier's mass is the harmonic mean over directions.", "The distance to the next band is the least at one k-point, among the states within 0.1 eV of the edge.", "A density-of-states mass gives the effective density of states at 300 K, and can lie under the conductivity mass where a band isn't parabolic.", "Values are capped at 50 mₑ. A heavier mass is only rough, and the interpolation's noise can make it far too light.", "Coordinates of k are in the reciprocal axes of the conventional cell.", "The remaining notes are on the crystal's structure and ground state.", "In a crystal of molecules, the gap in r²SCAN+rVV10 was typically 35 to 45% narrower than by G₀W₀ in our tests."], "values": {"electron_mass_mₑ": 24, "electron_masses_by_direction_mₑ": {"at 4° from a": 9.9, "at 8° from [011]": "over 50", "at 11° from [01−1]": "over 50"}, "electron_density_of_states_mass_mₑ": 11, "effective_density_of_conduction_states_at_300_K_per_cm3": 9e+20, "conduction_bottom_at": "zone-boundary point k = (0.5, 0, 0)", "distance_to_the_next_conduction_band_eV": 0.04, "hole_mass_mₑ": 3.5, "hole_masses_by_direction_mₑ": {"at 20° from a": 2.4, "at 9° from [111]": 2.8, "at 6° from [11−1]": 14}, "hole_density_of_states_mass_mₑ": 3.3, "effective_density_of_valence_states_at_300_K_per_cm3": 1.5e+20, "valence_top_at": "Γ", "distance_to_the_next_valence_band_eV": 0.02}, "structure": {"cell": {"a": 5.957, "b": 11.793, "c": 11.83, "alpha": 104.98, "beta": 90.37, "gamma": 98.18}, "sites": [["C", "2i", -0.0045, 0.3576, 0.1544], ["C", "2i", 0.0239, 0.5244, 0.8275], ["C", "2i", 0.0364, 0.2094, 0.5429], ["C", "2i", 0.0692, 0.3121, 0.5045], ["C", "2i", 0.0957, 0.6704, 0.5698], ["C", "2i", 0.1384, 0.564, 0.2443], ["C", "2i", 0.1541, 0.8757, 0.4927], ["C", "2i", 0.1798, 0.3247, 0.2073], ["C", "2i", 0.2414, 0.9665, 0.1863], ["C", "2i", 0.2666, 0.8483, 0.1399], ["C", "2i", 0.2885, 0.7553, 0.6089], ["C", "2i", 0.3172, 0.5344, 0.2987], ["C", "2i", 0.3145, 0.8582, 0.5697], ["C", "2i", 0.3416, 0.4142, 0.2813], ["C", "2i", 0.3442, 0.0888, 0.9022], ["C", "2i", 0.3704, 0.9713, 0.8529], ["C", "2i", 0.385, 0.1824, 0.2335], ["C", "2i", 0.422, 0.0573, 0.1912], ["C", "2i", 0.4654, 0.7284, 0.6821], ["C", "2i", 0.4746, 0.8224, 0.0962], ["H", "2i", 0.0776, 0.5892, 0.5978], ["H", "2i", 0.1265, 0.7116, 0.9014], ["H", "2i", 0.1202, 0.6564, 0.2575], ["H", "2i", 0.0802, 0.9887, 0.2204], ["H", "2i", 0.1647, 0.4985, 0.8684], ["H", "2i", 0.1262, 0.7782, 0.1373], ["H", "2i", 0.1785, 0.954, 0.4599], ["H", "2i", 0.2168, 0.3792, 0.5342], ["H", "2i", 0.1866, 0.1109, 0.9407], ["H", "2i", 0.228, 0.9021, 0.851], ["H", "2i", 0.4403, 0.6016, 0.3556], ["H", "2i", 0.4637, 0.9246, 0.5963], ["N", "2i", 0.2075, 0.2093, 0.1843], ["N", "2i", 0.4871, 0.6153, 0.6623], ["Br", "2i", 0.2471, 0.1882, 0.6545], ["Br", "2i", 0.4836, 0.3384, 0.9657]], "relaxed_in": "r²SCAN+rVV10", "starting_structure": "a measured one from the Crystallography Open Database"}, "ground_state": {"method": "r²SCAN+rVV10", "program": "dft", "energy_above_hull_meV_per_atom": 293, "magnetic_order": "none"}, "notes_on_the_results": {"notes": ["Electrons, whose edge lies at the zone-boundary point k = (0.5, 0, 0): 9.88 mₑ at 4° from a, 72 at 8° from [011] and 110 at 11° from [01−1], with a harmonic mean of 24.1. Their density-of-states mass, with all bands and valleys, is 10.9 mₑ. At the edge's own wavevector, the next band lies 0.08 eV higher. Among the states within 0.1 eV of the edge, that vertical distance falls to about 0.04 eV.", "The remaining notes are on the crystal's structure and ground state.", "Its volume ends 8% smaller than in the measured structure from which it began. The calculation leaves out thermal and zero-point expansion."], "on_the_method": {"known_error": "We have no test on crystals of molecules or on bands as narrow as its electrons' and holes', whose masses depend strongly on the functional, and whose real carriers often hop as small polarons."}}, "run_times": {"this_property": ["r²SCAN+rVV10 single point with band energies, 6 runs (72 atoms, 16 k-points): from 7 s (bands at 1 k-point) to 2.7 min (bands at 320 k-points) on 16 vCPUs, summing to 8.8 min.", "BoltzTraP2, band interpolation and Boltzmann transport (72 atoms, 7 bands, 388 irreducible k-points): 4 s on 4 vCPUs (AMD EPYC).", "Together these used 2.3 vCPU-hours."]}}